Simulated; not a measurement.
{"formula": "NiMnVS4", "space_group": "Imma", "property": "relaxed structure and formation energy", "method": {"name": "r²SCAN", "program": "dft", "known_error": "On magnetic metals in our tests, it missed measured formation enthalpies by 0.08 eV per atom and volumes by 2% on average. Its competing phases and elements may have used any of our builds. Put on one zero, their energies agreed within 0.13 meV per atom in nine of ten, but about one magnetic run in fifty ended in another state."}, "notes": ["A learned potential took the relaxation's first steps, and DFT finished it. No distortion of lower symmetry was looked for, except any that an order of spins or orbitals brings, so the crystal may be unstable against one.", "The hull is built from a list of measured and predicted phases of these elements, in the same method. Most of those were relaxed by a learned potential and then loosely by DFT, which in a few left the potential's cell as it was.", "In our tests the cohesive energies of 22 transition metals missed by 0.4 eV per atom on average, and a compound carries its elements' errors in proportion.", "The states at the Fermi level are averaged over about 0.1 eV.", "A label such as S1 counts that element's sites, in the structure's order.", "Our list of phases has no other structure of this formula, so none was compared.", "Without a U, r²SCAN can turn an insulating sulfide or selenide with moments into a metal, as r²SCAN did GaV₄S₈ in our tests, though most such metals had no gap in HSE06 either.", "r²SCAN can give a metal moments that are too large, or that the real one lacks, and can choose the wrong order."], "structure": {"cell": {"a": 6.773, "b": 7.013, "c": 9.896}, "sites": [["Ni", "4e", 0, 0.25, 0.6274], ["Mn", "4a", 0, 0, 0], ["V", "4c", 0.25, 0.25, 0.25], ["S", "8h", 0, 0.0081, 0.2447], ["S", "8i", 0.2444, 0.25, 0.0068]], "relaxed_in": "r²SCAN", "before_relaxation": {"source": "a calculated one from the Alexandria database", "space_group": "Imma", "cell": {"a": 6.709, "b": 6.963, "c": 9.8}, "sites": [["Ni", "4e", 0, 0.25, 0.6282], ["Mn", "4a", 0, 0, 0], ["V", "4c", 0.25, 0.25, 0.25], ["S", "8h", 0, 0.0064, 0.2435], ["S", "8i", 0.2427, 0.25, 0.0059]]}}, "values": {"formation_energy_eV_per_atom": -0.932, "energy_above_hull_meV_per_atom": 0, "cohesive_energy_eV_per_atom": 4.41, "band_gap_eV": 0.0, "states_at_fermi_level_per_eV_per_atom": 0.27, "unenhanced_sommerfeld_coefficient_mJ_per_K2_per_mol_of_atoms": 0.63, "density_g_per_cm3": 4.14, "volume_Å3_per_atom": 16.79, "magnetic_order": "ferrimagnetic", "kind_of_order_is_decided_in_this_method": true, "net_moment_μB_per_formula_unit": 4.01, "dimensions_of_bonding": 3, "is_polar": false, "nearest_neighbours_Å": {"Ni–S": 2.18, "V–S": 2.4, "Mn–S": 2.41}, "neighbours": {"Ni": "4 S (2 at 2.18 and 2 at 2.21 Å) [NiS₄ tetrahedron]", "Mn": "6 S (4 at 2.41 and 2 at 2.42 Å) [MnS₆ octahedron, angles 87 to 93°]", "V": "6 S (4 at 2.40 and 2 at 2.41 Å) [VS₆ octahedron]", "S1": "1 Ni at 2.21 Å, 2 V at 2.40 Å and 1 Mn at 2.42 Å", "S2": "1 Ni at 2.18 Å, 1 V at 2.41 Å and 2 Mn at 2.41 Å"}, "shortest_distances_of_other_pairs_Å": {"V–V": 3.39, "Mn–V": 3.47, "Mn–Mn": 3.51}, "lowest_mixture_of_other_formulas": [{"formula": "V5S8", "space_group": "C2/m", "share_of_atoms": 0.309, "formation_energy_eV_per_atom": -1.2, "structure_is_from": "the Materials Project"}, {"formula": "MnS", "space_group": "F-43m", "share_of_atoms": 0.286, "formation_energy_eV_per_atom": -1.12, "structure_is_from": "the Materials Project"}, {"formula": "Ni3S4", "space_group": "Fd-3m", "share_of_atoms": 0.25, "formation_energy_eV_per_atom": -0.484, "structure_is_from": "the Materials Project"}, {"formula": "Ni3V2S8", "space_group": "Pbam", "share_of_atoms": 0.155, "formation_energy_eV_per_atom": -0.757, "structure_is_by_analogy": true}], "energy_above_that_mixture_meV_per_atom": -2}, "notes_on_the_results": {"notes": ["Through its 4 S, Ni shares corners with 6 Mn and 6 V. Through its 6 S, Mn shares edges with 2 Mn and 4 V, and corners with 6 Ni. Through its 6 S, V shares edges with 4 Mn and 2 V, and corners with 6 Ni.", "The formation energy is relative to ferromagnetic fcc Ni, antiferromagnetic δ-Mn (lower in r²SCAN than its usual form), bcc V and orthorhombic S₈.", "The MnS in the mixture lies 45 meV per atom below its usual form, which is in space group Fm-3m (COD 9008675).", "It has no gap, as the valence and conduction bands overlap, by at least 0.21 eV."]}, "run_times": {"relaxation_and_ground_state": ["The learned potential PET-OMat, first guess at the structure, which DFT may not use (14 atoms): 10 s on 4 vCPUs (AMD EPYC).", "r²SCAN single point (14 atoms, 48 k-points, spin-polarised): 44 s on 4 vCPUs (AMD EPYC).", "r²SCAN single point (14 atoms, 192 k-points, spin-polarised, light settings): 28 s on 16 vCPUs (AMD EPYC).", "r²SCAN relaxation, 3 runs (14 atoms, 192 k-points, spin-polarised): from 23 s (6 steps) to 42 s (9 steps) on 16 vCPUs (AMD EPYC), summing to 95 s.", "r²SCAN single point, 34 runs (spin-polarised): from 10 s (14 atoms, 192 k-points, light settings) to 85 s (28 atoms, 96 k-points, light settings) on 16 vCPUs (AMD EPYC), summing to 19 min.", "r²SCAN single point with band energies, 3 runs (14 atoms, 384 k-points, spin-polarised): from 21 s (bands at 45 k-points) to 34 s (bands at 176 k-points) on 16 vCPUs (AMD EPYC), summing to 79 s.", "Together these used 5.9 vCPU-hours."]}}